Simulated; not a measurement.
{"formula": "Sr2CuO2I", "space_group": "R-3m", "property": "refractive index and optical absorption", "method": {"name": "r²SCAN by independent particles, moved to HSE06's gap, without excitons, local fields, phonons or spin–orbit coupling", "program": "dft", "known_error": "In our tests on 54 crystals with direct gaps over 1.2 eV, it missed the refractive index measured below the gap by 3% on average, while Abbe numbers were about a quarter too high, and absorption near the edge was often only half the measured."}, "notes": ["If p, d or f levels of I form a band edge, spin–orbit coupling mixes them, which can brighten a weak or forbidden transition, though not one that parity forbids.", "Coordinates of k are in the reciprocal axes of the conventional cell.", "The remaining notes are on the crystal's structure and ground state.", "r²SCAN binds monovalent Cu in oxides too weakly against divalent Cu and the metal, by about 0.1 eV for each Cu atom in our test against measurement. So it makes Cu₂O unstable against CuO and Cu, though the real one is stable.", "r²SCAN puts Cu's and Ag's filled d levels too high, so such a compound's gap is typically 0.8 to 1.5 eV too narrow, and can close."], "caution": "Some of these results are doubtful; see the notes after them.", "values": {"refractive_index_at_long_wavelengths": 1.9, "electronic_permittivity": 3.61, "refractive_index_at_589_nm": 1.95, "refractive_index_at_589_nm_by_polarisation": {"across c": 1.97, "along c": 1.92}, "birefringence_at_long_wavelengths": 0.03, "birefringence_at_589_nm": 0.043, "abbe_number": 23, "onset_of_direct_absorption_at_1_per_μm_eV": 4.22, "onset_above_band_gap_eV": 0.15, "onset_of_direct_absorption_at_10_per_μm_eV": 4.67, "direct_absorption_at_589_nm_per_μm": 0, "efficiency_of_an_ideal_solar_cell_0.5_μm_thick_by_direct_absorption_percent": 0.0}, "structure": {"cell": {"a": 4.102, "c": 29.565}, "sites": [["Sr", "6c", 0, 0, 0.2522], ["Cu", "3a", 0, 0, 0], ["O", "6c", 0, 0, 0.0606], ["I", "3b", 0, 0, 0.5]], "relaxed_in": "r²SCAN", "starting_structure": "a calculated one, made by putting other elements into a structure from the Materials Project or the Crystallography Open Database and relaxing it with the learned potential PET-OMat"}, "ground_state": {"method": "r²SCAN", "program": "dft", "energy_above_hull_meV_per_atom": 14, "magnetic_order": "none"}, "notes_on_the_results": {"notes": ["Every transition is moved up by 1.33 eV, which makes the least direct gap 4.11 eV, as in HSE06. The band gap in HSE06 is 4.07 eV, and without phonons nothing is absorbed between the two.", "The transition across r²SCAN's least direct gap, at the zone-boundary point k = (0.5, 0, 0.5), is weak: its Kane energy 2|p|²/m is 0.03 eV, as a mean over polarisations (0.04 across c and 0.00 along c). The first transition at that point whose mean Kane energy is 1 eV or more lies 0.58 eV higher.", "The polarisations' onsets lie close together: their spread, from where one reaches 1 per μm to where all do, is 0.03 eV.", "Up to 11 eV, the mean ε₂, smoothed by 0.1 eV, has peaks of 4.0 at 5.1 eV, 3.7 at 6.9 eV and 6.7 at 9.0 eV.", "Spin–orbit coupling, which is left out, narrows the least direct gap by 0.12 eV, and may move the onsets by as much.", "The onsets share the error of HSE06's gap. In our tests on crystals other than halides to which it gave 4 to 6 eV, HSE06 missed 14 measured band gaps by 0.4 eV on average, nearly always too narrow, and 28 edges of absorption by as much, either way."]}, "run_times": {"this_property": ["HSE06 single point with band energies (6 atoms, 100 k-points, bands at 2 k-points): 16 s on 16 vCPUs (Intel Xeon).", "r²SCAN single point with independent-particle optics (6 atoms, 121 k-points, 72 bands, k·p interpolation between the k-points): 12 s on 4 vCPUs (AMD EPYC).", "r²SCAN single point with independent-particle optics (6 atoms, 121 k-points, 1 k-point for the optics, 23 empty bands): 4 s on 4 vCPUs (AMD EPYC).", "Together these used 5.3 vCPU-minutes."]}}